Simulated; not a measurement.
{"formula": "HgZn3S4", "space_group": "Pmn2_1", "property": "second-order optical susceptibility", "method": {"name": "r²SCAN perturbation theory to third order, for the electrons at low frequency with the ions held", "program": "The DFT code, with our own scripts for the figures over directions", "known_error": "In our tests on 17 crystals with gaps over 1.5 eV in r²SCAN, a main entry was typically 15% from the one measured with infrared light and at worst 3 times it, in NaNO₂, and small entries were far rougher."}, "notes": ["The response has local fields but no excitons, and keeps r²SCAN's own gap, which is about 1.8 eV on its k-mesh, though a mesh can miss the band edges.", "d is half of χ⁽²⁾, in Voigt's notation with x, y and z along a, b and c. Symmetry, and Kleinman's at low frequency, gives the entries that aren't listed, and all change sign in the inverted crystal.", "A powder's d is Kurtz and Perry's root mean square over orientations, which ignores phase matching. The largest d is a size, without its sign.", "The tests that give the known error had no compound of Hg.", "The values leave out spin–orbit coupling.", "The remaining notes are on the crystal's structure and ground state.", "The gap in r²SCAN is typically 20 to 30% too narrow, by our tests."], "values": {"powder_d_pm_per_V": 11.0, "largest_d_with_pump_and_harmonic_polarised_alike_pm_per_V": 21.8, "light_polarised_for_that_d": "along c", "d_pm_per_V": {"d33": 21.8, "d31": -10.1, "d32": -8.79}, "refractive_indices_for_light_polarised": {"along a": 2.45, "along b": 2.433, "along c": 2.473}, "miller_ratio_pm_per_V": 0.087}, "structure": {"cell": {"a": 7.788, "b": 6.739, "c": 6.4}, "sites": [["Hg", "2a", 0, 0.1646, 0], ["Zn", "2a", 0, 0.8254, 0.495], ["Zn", "4b", 0.2494, 0.3358, 0.4933], ["S", "2a", 0, 0.1605, 0.3981], ["S", "2a", 0, 0.8086, 0.86], ["S", "4b", 0.2352, 0.657, 0.3584]], "relaxed_in": "r²SCAN", "starting_structure": "a calculated one from the Alexandria database"}, "ground_state": {"method": "r²SCAN", "program": "dft", "energy_above_hull_meV_per_atom": 16, "magnetic_order": "none"}, "notes_on_the_results": {"notes": ["Miller's ratio is the powder's d over the cube of the mean linear susceptibility. The run bounds its own numerical error at 0.01 pm/V in an entry of d."]}, "run_times": {"this_property": ["r²SCAN DFPT Raman tensors and χ⁽²⁾ with their ground state (16 atoms, 48 k-points, 252-point k-mesh for the density and further k-points of its own for the field's response): 4.8 min on 16 vCPUs (AMD EPYC)."]}}